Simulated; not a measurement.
{"formula": "Ca3SbAs", "space_group": "Pmmn", "property": "Seebeck coefficient against doping and temperature", "of": {"carriers": "electrons"}, "method": {"name": "Boltzmann equation at a constant relaxation time, on HSE06's bands with spin–orbit coupling, as our own script fitted them to its levels and r²SCAN's", "program": "The DFT code and BoltzTraP2 26.3.1", "known_error": "In our tests on 16 doped crystals with gaps under 1 eV in r²SCAN, it missed 66 measured coefficients by 20 μV/K in the median, and nine in ten by under 70. Our checks add no k-points between the lines that a note describes, so a value can occasionally be off by several times what they show, above all where many bands cross near an edge, as in a supercell."}, "notes": ["Each mass is that of one parabolic band with as many electrons and the same conductivity or Seebeck coefficient.", "The values without an axis are for grains of all orientations side by side.", "While one sign of carrier conducts, the coefficient depends on how the relaxation time changes with energy, and not on its length. The second set of values has scattering in proportion to the density of states, which in doped crystals missed measurements by more, nearly always falling short, and sometimes had the wrong sign.", "Doping only moves the Fermi level in the static crystal's bands, which is crude at 10²¹ per cm³. Phonon drag and polarons are left out, and whether the crystal can be so doped or so heated isn't calculated.", "The remaining notes are on the crystal's structure and ground state.", "Without spin–orbit coupling, a narrow gap in r²SCAN+rVV10 of a compound of Sb, Te, Hg or Tl can be too wide as well as too narrow."], "structure": {"origin_choice": 2, "cell": {"a": 4.525, "b": 7.194, "c": 9.097}, "sites": [["Ca", "2a", 0.25, 0.25, 0.0707], ["Ca", "4e", 0.25, 0.0124, 0.6632], ["Sb", "2b", 0.25, 0.75, 0.1505], ["As", "2a", 0.25, 0.25, 0.3941]], "relaxed_in": "r²SCAN+rVV10", "starting_structure": "a calculated one from the Alexandria database"}, "values": {"net_doping_per_cm3": [1e+18, 1e+19, 1e+20, 1e+21], "seebeck_coefficient_microvolt_per_K": {"300 K": [-413, -227, -128, -51], "600 K": [-583, -390, -226, -93], "900 K": [-668, -475, -288, -125]}, "seebeck_coefficient_with_scattering_by_density_of_states_microvolt_per_K": {"300 K": [-348, -160, -5, -29], "600 K": [-453, -258, -86, -42], "900 K": [-530, -337, -154, -56]}, "seebeck_coefficient_by_axis_microvolt_per_K": {"a": {"300 K": [-405, -218, -108, -47], "600 K": [-559, -366, -204, -86], "900 K": [-650, -455, -270, -118]}, "b": {"300 K": [-408, -220, -103, -31], "600 K": [-550, -356, -190, -73], "900 K": [-616, -441, -257, -116]}, "c": {"300 K": [-428, -245, -160, -56], "600 K": [-620, -426, -255, -100], "900 K": [-696, -500, -308, -130]}}, "conductivity_over_relaxation_time_1e18_per_ohm_m_s": {"300 K": [0.062, 0.61, 5.2, 37], "600 K": [0.05, 0.49, 4.5, 35], "900 K": [0.041, 0.41, 3.9, 32]}, "conductivity_over_relaxation_time_by_axis_1e18_per_ohm_m_s": {"a": {"300 K": [0.094, 0.92, 6.9, 38], "600 K": [0.066, 0.64, 5.5, 36], "900 K": [0.049, 0.48, 4.5, 34]}, "b": {"300 K": [0.031, 0.31, 2.4, 10], "600 K": [0.022, 0.21, 1.8, 9.6], "900 K": [0.015, 0.15, 1.4, 9.1]}, "c": {"300 K": [0.06, 0.6, 6.2, 62], "600 K": [0.062, 0.62, 6.2, 59], "900 K": [0.059, 0.59, 5.9, 55]}}, "undoped_seebeck_coefficient_microvolt_per_K": {"600 K": -94, "900 K": -142}, "undoped_seebeck_coefficient_with_scattering_by_density_of_states_microvolt_per_K": {"600 K": -181, "900 K": -70}, "undoped_seebeck_coefficient_by_axis_microvolt_per_K": {"a": {"600 K": -741, "900 K": -491}, "b": {"600 K": 786, "900 K": 554}, "c": {"600 K": -842, "900 K": -721}}, "undoped_conductivity_over_relaxation_time_1e18_per_ohm_m_s": {"600 K": 4e-05, "900 K": 0.0038}, "undoped_conductivity_over_relaxation_time_by_axis_1e18_per_ohm_m_s": {"a": {"600 K": 3.5e-05, "900 K": 0.0032}, "b": {"600 K": 5.3e-05, "900 K": 0.0045}, "c": {"600 K": 3.2e-05, "900 K": 0.0035}}, "undoped_carriers_of_each_sign_per_cm3": {"600 K": 420000000000000.0, "900 K": 5.1e+16}, "fermi_level_above_the_conduction_band_bottom_eV": {"300 K": [-0.05, 0.01, 0.12, 0.28], "600 K": [-0.19, -0.07, 0.07, 0.27], "900 K": [-0.37, -0.19, 0.0, 0.25]}, "conductivity_mass_in_electron_masses": {"300 K": [0.45, 0.46, 0.55, 0.77], "600 K": [0.57, 0.57, 0.63, 0.81], "900 K": [0.69, 0.69, 0.72, 0.87]}, "seebeck_mass_in_electron_masses": {"300 K": [0.53, 0.56, 1.1, 1.7], "600 K": [1.0, 1.0, 1.3, 1.6], "900 K": [1.3, 1.3, 1.4, 1.6]}, "highest_power_factor_over_relaxation_time_1e10_W_per_m_K2_s": {"300 K": 13, "600 K": 34, "900 K": 53}, "doping_at_that_power_factor_per_cm3": {"300 K": 3e+20, "600 K": 5e+20, "900 K": 6e+20}, "seebeck_coefficient_at_that_power_factor_microvolt_per_K": {"300 K": -95, "600 K": -133, "900 K": -156}, "with_a_coefficient_of_at_least_100_microvolt_per_K": {"highest_power_factor_over_relaxation_time_1e10_W_per_m_K2_s": {"300 K": 13}, "doping_at_that_power_factor_per_cm3": {"300 K": 3e+20}, "seebeck_coefficient_at_that_power_factor_microvolt_per_K": {"300 K": -101}}, "gap_of_these_bands_eV": 1.19}, "ground_state": {"method": "r²SCAN+rVV10", "program": "dft", "energy_above_hull_meV_per_atom": 6, "magnetic_order": "none"}, "notes_on_the_results": {"notes": ["The bands are r²SCAN's, corrected by a fit to HSE06's own levels at 38 k-points. Near the edges the fit misses a point that is left out of it by about 5 meV, on average.", "The bands have a gap of 1.19 eV, against a gap of 1.00 eV in r²SCAN with spin–orbit coupling.", "Within 0.3 eV of their bottom, the conduction bands have minima at Γ (one valley) and at the zone-boundary point k = (0.5, 0.5, 0.5) (one valley, shared by 2 bands, 0.14 eV higher). Here k is in the reciprocal axes of the conventional cell. Valleys with a barrier of under 15 meV between them count as one. Where two bands cross, the interpolation can make the crossing look like a valley.", "The sums count the calculated bands' states within 1.2 eV of the band edges, with BoltzTraP2's limit on the Fermi function's argument (fd._FD_XMAX) set to 60. For the second set, our script finds the mean squared velocity at each energy in bins of 0.005 meV, on up to eight randomly shifted k-meshes.", "BoltzTraP2 interpolated the bands from 747 k-points that symmetry leaves distinct, and misses further points near the edges by about 1 meV. The crystal's lattice planes lie up to 9.1 Å apart, so each k-point near a band edge was put on a line of 16 across the zone, at right angles to those planes. As a check, the sums were repeated with lines of half as many, and with a Fourier series that is smoother from one line to the next, each time with other random shifts. That changes the given tables of Seebeck coefficients and conductivities by 1% or less, with a coefficient's size taken as at least 86 μV/K and at most 500.", "The undoped values hang on the gap, and the coefficient above all on the assumption that electrons and holes have the same relaxation time. At 600 and 900 K they hold only for a perfect crystal, since a real one's defects can outnumber so few carriers. At 300 K so few carriers cross the gap that they aren't given.", "The highest power factor is sought among the dopings of 10¹⁷ to 10²¹ per cm³ that give the coefficient the carriers' own sign, and leave the Fermi level within 0.5 eV of the gap. At 300 K its coefficient is under 100 μV/K in size, so the carriers' own conduction of heat would leave a poor thermoelectric."]}, "run_times": {"this_property": ["r²SCAN single point, 2 runs (10 atoms): 8 s (36 k-points) and 15 s (120 k-points) on 4 vCPUs (AMD EPYC).", "r²SCAN single point with band energies, 2 runs (10 atoms, 36 k-points): 15 s (bands at 69 k-points) and 16 s (bands at 4 k-points) on 4 vCPUs.", "r²SCAN+SOC single point with band energies, 6 runs (10 atoms, 36 k-points): from 8 s (bands at 4 k-points) to 46 s (bands at 104 k-points) on 16 vCPUs, summing to 2.1 min.", "Gaussian-process model of a hybrid's correction to the bands, 3 runs: 2 s each on 4 vCPUs (AMD EPYC), summing to 6 s.", "HSE06+SOC single point with band energies, 2 runs (10 atoms, 18 k-points, light settings): 1.9 min (bands at 12 k-points) and 2.1 min (bands at 18 k-points) on 16 vCPUs (AMD EPYC).", "r²SCAN+SOC single point with band energies, 6 runs (10 atoms, 36 k-points): from 73 s (bands at 101 k-points) to 2.0 min (bands at 102 k-points) on 16 vCPUs (Intel Xeon), summing to 9.2 min.", "BoltzTraP2, band interpolation and Boltzmann transport, 3 runs (10 atoms, 10 bands): from 15 s (400 irreducible k-points) to 20 s (747 irreducible k-points) on 4 vCPUs (AMD EPYC), summing to 51 s.", "BoltzTraP2, band interpolation and search for valleys (10 atoms, 10 bands, 142 irreducible k-points): 3 s on 4 vCPUs (AMD EPYC).", "Together these used 4.2 vCPU-hours."]}}